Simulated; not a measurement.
{"formula": "C9H6O", "space_group": "P2_12_12_1", "property": "refractive index and optical absorption", "method": {"name": "r²SCAN+rVV10 by independent particles, moved to HSE06's gap, without excitons, local fields, phonons or spin–orbit coupling", "program": "dft", "known_error": "In our tests on three crystals of molecules or rare-gas atoms the refractive index was 6 to 9% too high, partly because their relaxed cells are denser than the measured ones."}, "notes": ["Local fields, which are strong in a molecule or a molecular ion, would lower the index most along its bonds, and can halve the birefringence, though they hardly changed a carbonate's.", "The onsets rest on HSE06's gap, which is too narrow in such crystals, and leave out excitons, which lower a real edge and so take back much of that error, or reverse it. In our two tests, that gap lay 0.3 and 0.4 eV above the measured edge of absorption.", "Coordinates of k are in the reciprocal axes of the conventional cell.", "The remaining notes are on the crystal's structure and ground state.", "In a crystal of molecules, the gap in r²SCAN+rVV10 was typically 35 to 45% narrower than by G₀W₀ in our tests."], "values": {"refractive_index_at_long_wavelengths": 1.88, "electronic_permittivity": 3.65, "refractive_index_at_589_nm": 1.98, "refractive_index_at_589_nm_by_polarisation": {"along a": 1.55, "along b": 1.87, "along c": 2.53}, "birefringence_at_long_wavelengths": 0.794, "birefringence_at_589_nm": 0.982, "abbe_number": 11, "onset_of_direct_absorption_at_1_per_μm_eV": 3.42, "onset_above_band_gap_eV": 0.15, "onset_of_direct_absorption_at_10_per_μm_eV": 3.76, "direct_absorption_at_589_nm_per_μm": 0, "efficiency_of_an_ideal_solar_cell_0.5_μm_thick_by_direct_absorption_percent": 1.5}, "structure": {"cell": {"a": 6.815, "b": 8.775, "c": 10.674}, "sites": [["C", "4a", 0.1017, 0.2212, 0.2988], ["C", "4a", 0.109, 0.0963, 0.5047], ["C", "4a", 0.1124, 0.2313, 0.4352], ["C", "4a", 0.1175, 0.1008, 0.6339], ["C", "4a", 0.1245, 0.3718, 0.4965], ["C", "4a", 0.128, 0.2417, 0.696], ["C", "4a", 0.1324, 0.3774, 0.6257], ["C", "4a", 0.133, 0.2478, 0.8288], ["C", "4a", 0.135, 0.2548, 0.9418], ["H", "4a", 0.0798, 0.1041, 0.2619], ["H", "4a", 0.0992, -0.0121, 0.4562], ["H", "4a", 0.1136, -0.0036, 0.6876], ["H", "4a", 0.1287, 0.4758, 0.4417], ["H", "4a", 0.135, 0.2667, 0.0421], ["H", "4a", 0.146, 0.4857, 0.6735], ["O", "4a", 0.1142, 0.3295, 0.2275]], "relaxed_in": "r²SCAN+rVV10", "starting_structure": "a measured one from the Crystallography Open Database"}, "ground_state": {"method": "r²SCAN+rVV10", "program": "dft", "energy_above_hull_meV_per_atom": 339, "magnetic_order": "none"}, "notes_on_the_results": {"notes": ["Every transition is moved up by 0.74 eV, which makes the least direct gap 3.42 eV, as in HSE06. The band gap in HSE06 is 3.27 eV, and without phonons nothing is absorbed between the two.", "The transition across r²SCAN+rVV10's least direct gap, at a point near k = (0, 0, 0.35), is weak: its Kane energy 2|p|²/m is 0.27 eV, as a mean over polarisations (0.02 along a, 0.00 along b and 0.79 along c). Several states lie at each end, and the Kane energy is summed over those at one end. The first transition at that point whose mean Kane energy is 1 eV or more lies 0.53 eV higher.", "Some polarisation reaches 1 per μm at 3.42 eV, and at 3.72 eV all of them do, a spread of 0.30 eV. By axis, it is first reached at 3.43 eV along a, 3.72 eV along b and 3.42 eV along c.", "Up to 10 eV, the mean ε₂, smoothed by 0.1 eV, has 5 peaks, of which the lowest in energy and the most prominent are 11 at 4.0 eV, 3.1 at 5.8 eV, 3.4 at 8.0 eV and 1.6 at 8.9 eV.", "The mean indices, the absorption, its onsets and the efficiency are from n and k averaged over the three principal polarisations, whose permittivities are the eigenvalues of the complex tensor. The electronic permittivity is the mean of those eigenvalues in the static limit, and so needn't be the mean index squared.", "The remaining notes are on the crystal's structure and ground state.", "Its volume ends 6% smaller than in the measured structure from which it began. The calculation leaves out thermal and zero-point expansion."]}, "run_times": {"this_property": ["HSE06 single point with band energies (64 atoms, 16 k-points, bands at 1 k-point): 43 s on 32 vCPUs (Intel Xeon).", "r²SCAN+rVV10 single point with independent-particle optics (64 atoms, 36 k-points, 251 bands, k·p interpolation between the k-points): 84 s on 16 vCPUs (Intel Xeon).", "r²SCAN+rVV10 single point with independent-particle optics (64 atoms, 36 k-points, 1 k-point for the optics, 90 empty bands): 46 s on 16 vCPUs (Intel Xeon).", "Together these used 58 vCPU-minutes."]}}